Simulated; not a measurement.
{"formula": "Pb3O2(OH)Cl", "space_group": "Pmc2_1", "property": "refractive index and optical absorption", "method": {"name": "r²SCAN+rVV10 by independent particles, moved to HSE06's gap, without excitons, local fields, phonons or spin–orbit coupling", "program": "dft", "known_error": "In our tests on 54 crystals with direct gaps over 1.2 eV, it missed the refractive index measured below the gap by 3% on average, while Abbe numbers were about a quarter too high, and absorption near the edge was often only half the measured."}, "notes": ["Local fields would lower the index and the absorption most for light polarised perpendicular to its layers. In our tests on four layered semiconductors, that index less the one within the layers was 0.2 to 0.6 too high, so a large birefringence may be half the real one, and a small one many times too small or of the wrong sign. If p, d or f levels of Pb form a band edge, spin–orbit coupling mixes them, which can brighten a weak or forbidden transition, though not one that parity forbids, and can shrink the spread between polarisations.", "The onsets share the error of HSE06's gap. In our tests on 150 semiconductors to which it gave 1 to 4 eV, HSE06 missed the measured gap by 0.3 eV on average, and was up to about 1 eV too narrow in ionic ones.", "In our tests on five halides of Tl or Pb, HSE06's gap with the coupling was 0.4 to 1.0 eV narrower than the measured one.", "The remaining notes are on the crystal's structure and ground state.", "The gap in r²SCAN+rVV10 is typically 20 to 30% too narrow, by our tests.", "With spin–orbit coupling a gap in r²SCAN+rVV10 is usually too narrow, so it needn't be nearer the real one than the gap without."], "caution": "Some of these results are doubtful; see the notes after them.", "values": {"refractive_index_at_long_wavelengths": 2.22, "electronic_permittivity": 4.93, "refractive_index_at_589_nm": 2.32, "refractive_index_at_589_nm_by_polarisation": {"along a": 2.29, "along b": 2.34, "along c": 2.33}, "birefringence_at_long_wavelengths": 0.027, "birefringence_at_589_nm": 0.043, "abbe_number": 16, "onset_of_direct_absorption_at_1_per_μm_eV": 3.16, "onset_above_band_gap_eV": 0.11, "onset_of_direct_absorption_at_10_per_μm_eV": 4.02, "direct_absorption_at_589_nm_per_μm": 0, "efficiency_of_an_ideal_solar_cell_0.5_μm_thick_by_direct_absorption_percent": 3.0}, "structure": {"cell": {"a": 5.791, "b": 6.87, "c": 15.079}, "sites": [["Pb", "2a", 0, 0.0354, 0], ["Pb", "2a", 0, 0.1255, 0.273], ["Pb", "2a", 0, 0.4296, 0.61], ["Pb", "2b", 0.5, 0.0854, 0.6407], ["Pb", "2b", 0.5, 0.2105, 0.8737], ["Pb", "2b", 0.5, 0.2949, 0.4278], ["O", "2a", 0, 0.2002, 0.7248], ["O", "2b", 0.5, 0.1646, 0.0289], ["O", "4c", 0.248, 0.0415, 0.3783], ["O", "4c", 0.2506, 0.2157, 0.5489], ["H", "2a", 0, 0.2797, 0.7785], ["H", "2b", 0.5, 0.2831, 0.0643], ["Cl", "2a", 0, 0.4716, 0.8959], ["Cl", "2b", 0.5, 0.4545, 0.1988]], "relaxed_in": "r²SCAN+rVV10", "starting_structure": "a measured one from the Crystallography Open Database"}, "ground_state": {"method": "r²SCAN+rVV10", "program": "dft", "energy_above_hull_meV_per_atom": 0, "magnetic_order": "none"}, "notes_on_the_results": {"notes": ["Every transition is moved up by 0.56 eV, which makes the least direct gap 3.06 eV, as in HSE06. That is also its band gap.", "The transition across r²SCAN+rVV10's least direct gap, at Γ, is weak: its Kane energy 2|p|²/m is 0.87 eV, as a mean over polarisations (0.00 along a, 2.6 along b and 0.00 along c). The first transition at that point whose mean Kane energy is 1 eV or more lies 1.42 eV higher.", "Some polarisation reaches 1 per μm at 3.07 eV, and at 3.87 eV all of them do, a spread of 0.80 eV. By axis, it is first reached at 3.87 eV along a, 3.07 eV along b and 3.25 eV along c.", "Up to 10 eV, the mean ε₂, smoothed by 0.1 eV, has a peak of 7.4 at 5.7 eV.", "Sunlight (AM1.5G) offers 1.6 mA/cm² above the band gap of 3.06 eV, of which a film 500 nm thick on a mirror, with no reflection at its front, absorbs 1.2. With only the radiative loss of a perfect absorber with that gap, a film's efficiency would be 3.0%.", "Spin–orbit coupling, which is left out, narrows the least direct gap by 0.12 eV, and may move the onsets by as much.", "The remaining notes are on the crystal's structure and ground state.", "The ground state's band edges weren't searched for again with spin–orbit coupling, so its gap with that may be too wide."]}, "run_times": {"this_property": ["HSE06 single point with band energies (32 atoms, 18 k-points, bands at 8 k-points): 52 s on 32 vCPUs (AMD EPYC).", "r²SCAN+rVV10 single point with independent-particle optics (32 atoms, 32 k-points, 16-point k-mesh for the optics, 253 bands, k·p interpolation between the k-points): 59 s on 16 vCPUs (AMD EPYC).", "r²SCAN+rVV10 single point with independent-particle optics (32 atoms, 32 k-points, 1 k-point for the optics, 56 empty bands): 43 s on 16 vCPUs (AMD EPYC).", "Together these used 55 vCPU-minutes."]}}